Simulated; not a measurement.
{"formula": "SrEuAg2Sb2", "space_group": "P-3m1", "property": "magnetic ground state among collinear orders", "method": {"name": "r²SCAN+rVV10", "program": "dft", "known_error": "On compounds whose moments are Eu's in our tests, it told rightly whether a magnet has a net moment or is an antiferromagnet in 40 of 65, gave a net moment to 25 of the 51 antiferromagnets, and gave moments to all 6 that have no magnetic order. Its competing phases and elements may have used any of our builds. Put on one zero, their energies agreed within 0.13 meV per atom in nine of ten, but about one magnetic run in fifty ended in another state."}, "notes": ["The moments are spins alone, and a site's is that within a sphere whose radius is about 0.4 of its atom's shortest bond.", "The values with spin–orbit coupling rest on a further run, with no atom moved and the spins started along c. All the others leave it out.", "r²SCAN can make the volume of a compound of divalent Eu 5% too small."], "caution": "Some of these results are doubtful; see the notes after them.", "values": {"magnetic_order": "antiferromagnetic", "kind_of_order_is_decided_in_this_method": false, "net_moment_μB_per_formula_unit": 0.0, "site_moments_μB": {"Eu": [6.91, -6.91]}, "with_spin_orbit": {"sizes_of_spin_moments_μB": {"Eu": 6.87}}, "without_it_on_the_same_k_points": {"sizes_of_spin_moments_μB": {"Eu": 6.91}}, "list_of_orders": [{"order": "the ground state's order (spins opposed in none of the Eu–Eu pairs at 4.75 Å and all at 8.37 Å)", "energy_meV_per_magnetic_atom": -0.2}, {"order": "parallel spins", "energy_meV_per_magnetic_atom": 0}, {"order": "spins opposed in 2/3 of the Eu–Eu pairs at 4.75 Å and none at 8.37 Å", "energy_meV_per_magnetic_atom": 7.1}, {"order": "spins opposed in 2/3 of the Eu–Eu pairs at 4.75 Å and all at 8.37 Å", "energy_meV_per_magnetic_atom": 7.4}]}, "structure": {"cell": {"a": 4.751, "c": 8.368}, "sites": [["Sr", "1a", 0, 0, 0], ["Eu", "1b", 0, 0, 0.5], ["Ag", "2d", "1/3", "2/3", 0.2623], ["Sb", "2d", "1/3", "2/3", 0.7437]], "relaxed_in": "r²SCAN+rVV10", "starting_structure": "a calculated one from the Open Quantum Materials Database"}, "ground_state": {"method": "r²SCAN+rVV10", "program": "dft", "energy_above_hull_meV_per_atom": 2}, "notes_on_the_results": {"notes": ["By their coarse meshes of k-points, the list's energies can be several meV off.", "The magnetic order is undecided, since the lowest states are too close to rank with confidence. One of them has a net moment of 7.0 μB per formula unit, and the values are for another. Spins are parallel out to 8.23 Å, and opposed in all of the Eu–Eu pairs at 8.37 Å and in none at 9.50 Å. The spins form alternating (001) layers, 8.4 Å apart.", "This is the lowest state found from four collinear starts. The list's distances and energies, per Eu, are from rougher runs with fewer k-points, on the structure relaxed from parallel spins. With the full k-points, and relaxed only where that promised a gain, this state lies 0.4 meV per Eu below parallel spins. Relaxing this order promised next to no gain, so its structure is the one to which the parallel start relaxed.", "r²SCAN puts europium's filled 4f states too high, which often closes a gap. In that functional the crystal's electrons nearly fill whole bands, so the real one may well be a semiconductor.", "Spin–orbit coupling takes the ground state's density of states at the Fermi level from 0.09 to 0.22 per eV per atom.", "r²SCAN+rVV10 can choose the wrong magnetic order in a metal."]}}